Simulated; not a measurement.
{"step": "SiN(CH3)2* → N(CH3)2* + Si*", "face": "tetragonal WSi₂(112)", "about": "Part of a network of reactions for the thermal atomic layer deposition of WSi2 on itself. The slab was cut from the crystal at rev-vdW-DF2's lattice (a = 3.226, c = 7.858 Å), and is 8.4 Å thick, with its lowest 57% of atoms held and Si outermost. In rev-vdW-DF2 it had the lowest surface energy of 19 endings of 9 low-index faces that aren't polar, each in its smallest cell, at chemical potentials midway between those of the film's equilibria with its two neighbouring solids. In rev-vdW-DF2's tests of this slab with Cl, CO and an adatom, a finer k-mesh than the energies' moved an energy of adsorption by up to 0.005 eV (0.3%), a wider cell (where the site was the same) by 0.04 eV (2.4%), and more held layers by 0.09 eV (5.5%), where the percentages are of those energies' mean size. Its outer atoms shift off their symmetric places, in patterns that lie within 0.02 eV a cell of one another. The film is taken to be this form of the crystal, though it may grow in another, or be amorphous.", "method": "Plane-wave PAW DFT in our DFT code. rev-vdW-DF2 made the structures and vibrations, from starts that learned potentials proposed, and r²SCAN+rVV10, optB88-vdW and RPBE are single points on those structures. optB88-vdW is close kin to rev-vdW-DF2, so their agreement shows little, and RPBE has no dispersion, so it binds large fragments too weakly. A star marks what is adsorbed. Each fragment is alone in its cell on a clean face, where a film that grows is crowded and rough. Energies are electronic, with no zero-point energy unless they say so. The slab is W24Si60, with its lowest 48 atoms held, in a cell of 1.24 nm² by 25 Å, with a dipole correction. Its k-mesh is 2×2 shifted for structures and 3×3 for energies, which are extrapolated from a Gaussian smearing of 0.2 eV. Each energy had a search for lower electronic states. rev-vdW-DF2's also tested for a magnet, and the other methods have spin only where it found one. Wavenumbers are with the slab held still, so by the reduced mass the stretch of a bond to one of its atoms is too low, by up to about half where that atom is much the lighter. Reactants and products are each at their lowest found, and apart, from runs that aren't among those timed here. Atoms count as bonded within 1.22 times the sum of their covalent radii plus 0.1 Å, and hollows of different stacking aren't told apart.", "search": "The learned potential PET-MAD began 18 scans and 40 guesses with the bonds half made, and refined the lowest, which it also tried at 24 other places. Another learned potential climbed from 32 copies of the lowest tops. DFT tried 2 of the lowest paths, and a lower one may exist. Moves between sites and conformers are taken to be faster than the step. One calculator jumped between all these structures, which is the likely cause of any warning on its trajectory's energy.", "known_errors": ["Against 15 barriers of small molecules on Ru, Rh, Ir and NiAl, derived from measurements (three are those of functionals that match molecular beams, one of them RPBE), the mean absolute error was 0.41 eV (46% of the mean size) in rev-vdW-DF2, 0.50 (55%) in r²SCAN+rVV10, 0.35 (39%) in optB88-vdW and 0.16 (18%) in RPBE. On average rev-vdW-DF2 put the 7 from the gas 0.56 eV (77%) too low, the 5 splittings on the surface 0.29 eV (31%) too low and the 3 recombinations 0.28 eV (22%) too high. In rev-vdW-DF2, 29 differences between them of over 0.2 eV (0.87 on average) were 58% off, and 86% had the right sign. So rev-vdW-DF2 missed our pass mark (0.2 eV and 25%, with differences under 50% off and 85% right in sign). RPBE met it. Trends between faces are barely tested. No measured case had a halogen, a precursor or a large ligand, or was on Mo or a silicide.", "A random 162 steps were searched again on PET-MAD alone, about three times as hard and from another seed. In rev-vdW-DF2 its top was over 0.1 eV lower (about 14% of a typical barrier) in 24, and that much higher in 11. Only 10 of the lower ones were converged saddles that lead to the products, and those were at most 0.5 eV lower.", "As a test of the program alone, VASP made r²SCAN+rVV10 single points on the same structures for 1099 steps of smaller fragments without spin. Its barriers differed from our DFT code's by a mean 0.004 eV (0.6% of their mean size), and by at most 0.03."], "outcome": "On the lowest proposed path DFT found no saddle, and its start relaxed straight to the products. The top is no stationary point: DFT relaxed it with its reacting coordinates held where PET-MAD's path was highest, and with springs on any other bond within the adsorbate that was about to part.", "top_above_the_reactants_eV": {"rev-vdW-DF2": -0.08, "r²SCAN+rVV10": -0.13, "optB88-vdW": -0.1, "RPBE": -0.12, "range": "0.05 eV, 47% of their mean size (0.05 eV without RPBE)"}, "reaction_energy_eV": {"rev-vdW-DF2": -0.41, "r²SCAN+rVV10": -0.46, "optB88-vdW": -0.41, "RPBE": -0.64, "range": "0.23 eV, 48% of their mean size (0.05 eV without RPBE)", "signs": "agree"}, "rates": {"about": "By transition-state theory, at kT/h over the highest in free energy of the top and the two sides, with no tunnelling, diffusion or count of equivalent paths. Where two fragments meet, a constant is per site, and is to be multiplied by both coverages. The adsorbate's atoms vibrate harmonically on a rigid slab, with imaginary modes and those under 50 cm⁻¹ raised to that, which understates the entropy of what is loosely bound.", "°C": [200, 300, 400], "forward": "In every method its free energy only falls, so it's at the theory's ceiling of kT/h, about 1e13 per s.", "backward": {"rev-vdW-DF2_zero_point_change_to_the_top_eV": 0.01, "rev-vdW-DF2_prefactor_over_the_top_at_300_°C_per_s": "2.7e+11", "log10_rate_constant_per_s": {"rev-vdW-DF2": [7.1, 8.0, 8.6], "r²SCAN+rVV10": [6.7, 7.6, 8.3], "optB88-vdW": [7.2, 8.1, 8.7], "RPBE": [4.7, 6.0, 6.9], "range": [2.5, 2.1, 1.8], "range_without_RPBE": [0.5, 0.5, 0.4]}}}, "in_rev-vdW-DF2": {"apart": {"SiN(CH3)2*": "N to 1 Si; Si to 3 Si and 1 W", "N(CH3)2*": "N to 1 Si", "Si*": "Si to 4 Si and 1 W"}, "along_the_path": {"top": {"eV_against_the_top_on_the_structures_mesh": 0.0, "parting_N5–Si10_Å": 2.25, "bonded": "N to 1 Si; Si to 3 Si and 1 W"}, "after": {"eV_against_the_top_on_the_structures_mesh": -0.26, "parting_N5–Si10_Å": 3.29, "bonded": "N to 1 Si; Si to 2 Si and 1 W"}}, "at_the_top": {"bonds_to_the_slab_Å": {"N5–Si(s)": [1.84], "Si10–Si(s)": [2.35, 2.44, 2.92], "Si10–W(s)": [2.65]}, "own_bonds_Å": {"C1–N5": 1.47, "N5–C6": 1.47, "N5–Si10": 2.25}, "bader_charge_e": -0.43, "bader_charges_e": {"C1": 0.29, "N5": -1.4, "C6": 0.31, "Si10": 0.26}, "work_function_eV": {"clean": 4.63, "with_it": 4.12}, "d_band_centre_of_the_bonded_atoms_when_clean_eV": -0.31, "largest_move_of_a_slab_atom_Å": 0.59, "wavenumbers_cm-1": "58 81 139 175 195 231 242 260 279 301 320 493 888 1024 1065 1124 1127 1211 1380 1402 1420 1428 1435 1446 2906 2909 2974 2979 2989 3000", "structure_Å": "C1 0.00 0.00 2.51; H2 0.37 0.47 3.43; H3 0.86 -0.22 1.86; H4 -0.51 -0.95 2.76; N5 -0.92 0.92 1.82; C6 -2.04 1.34 2.67; H7 -1.64 1.77 3.61; H8 -2.62 2.12 2.16; H9 -2.70 0.49 2.91; Si10 0.36 2.68 1.22; Si(s) -1.20 0.52 0.04; W(s) 0.58 1.74 -1.24; Si(s) -0.38 4.21 -0.39; Si(s) 2.46 3.19 0.10"}}, "notes": ["Another path has a saddle in rev-vdW-DF2, at +0.64 eV from this top.", "In rev-vdW-DF2, r²SCAN+rVV10, optB88-vdW, RPBE the top lies below the reactants or the products, so the barrier is only the rise to the higher of those."], "run_times": ["a search for a fragment's poses with the learned potential PET-MAD (94 atoms): 419 s on 16 vCPUs (AMD EPYC).", "a search for a step's saddles with the learned potential PET-MAD (94 atoms): 739 s on 16 vCPUs (AMD EPYC).", "rev-vdW-DF2 search for a saddle and its ends in our DFT code, with the learned potential PET-MAD choosing the steps (94 atoms): 1,320 s on 16 vCPUs (Intel Xeon).", "rev-vdW-DF2 relaxation of a slab in our DFT code (84 atoms): 26 s on 16 vCPUs (AMD EPYC).", "rev-vdW-DF2 single point on a slab in our DFT code, with a search for lower electronic states, 3 runs (84 to 94 atoms): 16 to 347 s each on 16 vCPUs (AMD EPYC).", "r²SCAN+rVV10 single point on a slab in our DFT code, with a search for lower electronic states, 2 runs (84 to 94 atoms): 82 to 621 s each on 16 vCPUs (AMD EPYC, Intel Xeon).", "optB88-vdW single point on a slab in our DFT code, with a search for lower electronic states, 2 runs (84 to 94 atoms): 29 to 42 s each on 16 vCPUs (AMD EPYC).", "RPBE single point on a slab in our DFT code, with a search for lower electronic states, 2 runs (84 to 94 atoms): 19 to 92 s each on 16 vCPUs (AMD EPYC, Intel Xeon).", "searches for saddles and their ends with a learned potential, and not DFT (94 atoms): 28 s on one shared H100.", "rev-vdW-DF2 force constants of an adsorbate by finite differences in our DFT code, 2 runs (94 atoms): 665 to 1,240 s each on 16 vCPUs (Intel Xeon)."]}